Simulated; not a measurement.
{"formula": "Sc11Al2Ge8", "space_group": "I4/mmm", "property": "electric field gradients and quadrupole couplings", "method": {"name": "r²SCAN", "program": "dft", "known_error": "In our tests on 74 crystals, 83 quadrupole couplings of various elements lay typically 10% from the measured ones, and within 25% four times in five, though small ones can be far off."}, "notes": ["The gradients are for atoms at rest. Vzz is the tensor's principal value of largest size. A coupling is the size of eQVzz/h, for the isotope's tabulated quadrupole moment Q (Stone, IAEA, INDC(NDS)-0833, 2021). A site's number counts its element's sites in the structure's order."], "caution": "Some of these results are doubtful; see the notes after them.", "structure": {"cell": {"a": 10.397, "c": 15.009}, "sites": [["Sc", "4e", 0, 0, 0.3319], ["Sc", "8h", 0.1718, 0.1718, 0], ["Sc", "16n", 0, 0.2516, 0.1903], ["Sc", "16n", 0, 0.3361, 0.3977], ["Al", "8h", 0.3731, 0.3731, 0], ["Ge", "4d", 0, 0.5, 0.25], ["Ge", "4e", 0, 0, 0.12], ["Ge", "8i", 0.3522, 0, 0], ["Ge", "16m", 0.2036, 0.2036, 0.3293]], "relaxed_in": "r²SCAN", "starting_structure": "a calculated one from the Materials Project"}, "values": {"sites": {"Sc1": {"Vzz_1e21_V_per_m2": 0.18, "asymmetry": 0.0, "isotope": "45Sc", "quadrupole_coupling_size_MHz": 0.968, "highest_NQR_line_MHz": 0.207}, "Sc2": {"Vzz_1e21_V_per_m2": -4.6, "asymmetry": 0.47, "isotope": "45Sc", "quadrupole_coupling_size_MHz": 24.5, "highest_NQR_line_MHz": 5.12}, "Sc3": {"Vzz_1e21_V_per_m2": -2.41, "asymmetry": 0.99, "isotope": "45Sc", "quadrupole_coupling_size_MHz": 12.8, "highest_NQR_line_MHz": 2.46}, "Sc4": {"Vzz_1e21_V_per_m2": -1.04, "asymmetry": 0.29, "isotope": "45Sc", "quadrupole_coupling_size_MHz": 5.54, "highest_NQR_line_MHz": 1.18}, "Al": {"Vzz_1e21_V_per_m2": -1.5, "asymmetry": 0.82, "Vzz_axis": "at right angles to c", "isotope": "27Al", "quadrupole_coupling_size_MHz": 5.32, "highest_NQR_line_MHz": 1.45}, "Ge1": {"Vzz_1e21_V_per_m2": 0.49, "asymmetry": 0.0, "isotope": "73Ge", "quadrupole_coupling_size_MHz": 2.32, "highest_NQR_line_MHz": 0.387}, "Ge2": {"Vzz_1e21_V_per_m2": 5.99, "asymmetry": 0.0, "isotope": "73Ge", "quadrupole_coupling_size_MHz": 28.4, "highest_NQR_line_MHz": 4.73}, "Ge3": {"Vzz_1e21_V_per_m2": -3.34, "asymmetry": 0.34, "isotope": "73Ge", "quadrupole_coupling_size_MHz": 15.8, "highest_NQR_line_MHz": 2.61}, "Ge4": {"Vzz_1e21_V_per_m2": 11.9, "asymmetry": 0.96, "isotope": "73Ge", "quadrupole_coupling_size_MHz": 56.6, "highest_NQR_line_MHz": 8.7}}}, "ground_state": {"method": "r²SCAN", "program": "dft", "energy_above_hull_meV_per_atom": 0, "magnetic_order": "none"}, "notes_on_the_results": {"notes": ["By Löwdin's projections, Al's p orbital along the axis of Vzz holds 0.88 electrons, and the two across it 0.79 each on average. These counts move charge from anions to cations, so they compare only between sites with like neighbours, and to about 0.03 electron. In our tests an imbalance of under 0.2 electron followed the gradient poorly.", "At Sc1, Sc2, Sc3, Sc4, Ge1, Ge2, Ge3 and Ge4, a coarser mesh of k-points may change the gradient by up to a quarter, or by 0.04 × 10²¹ V/m² where it is small.", "Where the asymmetry is near 1, Vzz's sign and axis say little."]}, "run_times": {"this_property": ["r²SCAN single point with electric field gradients, 2 runs (42 atoms): 26 s (5×5×5 k-mesh) and 29 s (75 k-points) on 16 vCPUs (AMD EPYC).", "r²SCAN single point (42 atoms, 5×5×5 k-mesh): 54 s on 16 vCPUs (AMD EPYC).", "Together these used 29 vCPU-minutes."]}}